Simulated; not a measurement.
{"formula": "Sr2YbNbO6", "space_group": "P2_1/c", "property": "relaxed structure and ground state", "method": {"name": "LDA", "program": "dft", "in_general": "The crystal is relaxed with density functional theory in a plane-wave PAW code, using LDA, the local density approximation, with spin. DFT starts from a learned potential's guess (PET-MAD or PET-OMat) where that lies near the starting structure, and from the starting structure too where the guess goes far. A few collinear magnetic orders are tried wherever a moment survives, and the relaxation keeps the starting symmetry unless such an order lowers it. All this is at 0 K, for perfectly ordered crystals, without zero-point energy, spin–orbit coupling, a Hubbard U or long-range dispersion forces.", "caveats": ["The ground state's runs didn't search the filling of the open d or f shell, so a state of lower energy, perhaps with a gap, may have been missed.", "Its PAW files were made for PBE, and in tests two programs' LDA formation energies typically differed by 0.01 eV per atom, and by 0.02 in oxides."]}, "notes": ["Yb's 4f electrons are in the valence. Functionals often place such levels poorly, and we haven't tested LDA on them."], "values": {"volume_Å3_per_atom": 13.24, "density_g_per_cm3": 6.74, "formation_energy_eV_per_atom": -3.319, "band_gap_eV": 0.0, "magnetic_order": "ferromagnetic", "net_spin_moment_μB_per_formula_unit": 1.0, "largest_atomic_spin_moment_μB": 0.81}, "structure": {"cell": {"a": 5.689, "b": 5.769, "c": 9.859, "beta": 125.06}, "sites": [["Sr", "4e", 0.2585, 0.039, 0.7495], ["Yb", "2a", 0, 0, 0], ["Nb", "2d", 0.5, 0, 0.5], ["O", "4e", 0.1805, 0.0245, 0.2628], ["O", "4e", 0.2655, 0.6995, 0.0419], ["O", "4e", 0.3486, 0.2233, 0.0459]], "relaxed_in": "LDA", "starting_structure": "a measured one from the Crystallography Open Database", "before_relaxation": {"space_group": "P2_1/c", "cell": {"a": 5.791, "b": 5.822, "c": 10.031, "beta": 125.13}, "sites": [["Sr", "4e", 0.2549, 0.0271, 0.7489], ["Yb", "2a", 0, 0, 0], ["Nb", "2d", 0.5, 0, 0.5], ["O", "4e", 0.192, 0.015, 0.262], ["O", "4e", 0.265, 0.699, 0.035], ["O", "4e", 0.338, 0.227, 0.037]]}}, "measured": ["Measured at 295 K: a = 5.791 Å, b = 5.822 Å, c = 10.031 Å and β = 125.13° (Yang et al., Acta Crystallographica B, 1999; COD 2003132). The relaxed volume is 4.2% smaller. In the measured cell, the relaxed fractional coordinates put every atom within 0.09 Å of its measured place."], "notes_on_the_results": {"notes": ["Relaxed Sr₂YbNbO₆: space group P2_1/c, 20 atoms in the primitive cell, 13.24 Å³ per atom, 6.74 g/cm³", "Neighbours: Sr has 8 O at 2.46 to 2.87 Å [2 more O at 3.28 to 3.29 Å]. Yb has 6 O at 2.18 Å [YbO₆ octahedron]. Nb has 6 O (4 at 1.98 and 2 at 1.99 Å) [NbO₆ octahedron]. O1 has 1 Nb at 1.98 Å, 1 Yb at 2.18 Å and 2 Sr at 2.46 and 2.57 Å. O2 has 1 Nb at 1.98 Å, 1 Yb at 2.18 Å and 3 Sr (1 at 2.49, 1 at 2.73 and 1 at 2.86 Å). O3 has 1 Nb at 1.99 Å, 1 Yb at 2.18 Å and 3 Sr (1 at 2.49, 1 at 2.71 and 1 at 2.87 Å). The shortest Sr–Yb distance is 3.34 Å, Sr–Nb 3.34 Å and Sr–Sr 3.98 Å.", "Formation energy: −3.319 eV per atom, from fcc Sr (space group Fm-3m), fcc Yb (space group Fm-3m), bcc Nb (space group Im-3m) and O₂ molecules.", "Magnetism: ferromagnetic, with a net moment of 1.00 μB per formula unit (μ₀M = 0.088 T). The moments within atomic spheres, whose radii are about 0.4 of each atom's shortest bond and so grow with it, are Yb 0.81 μB.", "This is the lowest state found from ten collinear starts. On the structure relaxed from parallel spins, rougher runs with fewer k-points give the states these energies in meV per Yb, by the share of Yb–Yb pairs that are opposed: parallel, 0; all at 5.69 Å, half at 5.72 Å and all at 5.77 Å, +7.9; none at 5.69 Å, all at 5.72 Å and none at 5.77 Å, +8.4; none at 5.69 Å, half at 5.72 Å and none at 5.77 Å, +11.8. With the full k-points, and relaxed only where that promised a gain, the best other state lies 8.0 meV per Yb higher. The list leaves out further states, from +14.2 up.", "Band gap (LDA): none, so it is a metal. The density of states at the Fermi level, averaged over about 0.1 eV, is 1.12 per eV per atom. Its spin polarisation is 100%, in favour of the minority spin. It is a half-metal: the majority spin has a gap of 2.90 eV, with the Fermi level 0.44 eV above the gap's lower edge."]}, "run_times": {"this_calculation": ["LDA single point, 6 runs (20 atoms): from 18 s (72 k-points, light settings) to 2.3 min (72 k-points, spin-polarised, light settings) on 4 vCPUs, summing to 9.0 min.", "LDA single point, 13 runs (spin-polarised): from 23 s (40 atoms, 36 k-points, light settings) to 12 min (40 atoms, 192 k-points) on 16 vCPUs, summing to 39 min.", "LDA relaxation, 2 runs (spin-polarised): 5.2 min (20 atoms, 150 k-points, 7 steps) and 9.6 min (40 atoms, 192 k-points, 4 steps) on 16 vCPUs (Intel Xeon).", "LDA single point with band energies, 2 runs (20 atoms, 384 k-points, spin-polarised): 61 s (bands at 21 k-points) and 2.8 min (bands at 226 k-points) on 16 vCPUs.", "Together these used 16 vCPU-hours."]}}